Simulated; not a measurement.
{"formula": "Rb2Tl2Te2S", "space_group": "C2/m", "property": "optical response and colour of a metal", "method": {"name": "r²SCAN+rVV10", "program": "dft", "known_error": "In our tests on 21 metals, its reflectance near 633 nm missed the measured one by 4 percentage points in the median, but by 19 to 28 in copper, TiN and AuAl₂, and in an earlier test by 38 in VN."}, "notes": ["The spectrum is that of independent particles, without local fields or spin–orbit coupling. The free electrons' damping isn't calculated, but taken as 0.1 eV. The transitions between bands are smeared by 0.1 eV, and their lifetimes, which would smooth peaks and dips, are left out.", "A reflectance is a flat surface's at normal incidence, and the colour is that of its mirror reflection in daylight. They and ε are means over polarisations. The film is free-standing and has that mean ε, and the sunlight is AM1.5G. The sphere is far smaller than the wavelength, and a value for a range is a mean over photon energy. The dip is the lowest clear local minimum from 390 to 750 nm, and its place is only rough."], "caution": "Some of these results are doubtful; see the notes after them.", "structure": {"cell": {"a": 15.858, "b": 4.701, "c": 8.69, "beta": 124.41}, "sites": [["Rb", "4i", 0.4521, 0, 0.2088], ["Tl", "4i", 0.1914, 0, 0.2887], ["Te", "4i", 0.1652, 0, 0.6255], ["S", "2a", 0, 0, 0]], "relaxed_in": "r²SCAN+rVV10", "starting_structure": "a calculated one from the Alexandria database"}, "values": {"unscreened_plasma_energy_of_free_electrons_eV": null, "polarisation_of_plasmon_and_onset": "none, as they are those of the mean ε", "lowest_plasmon_eV": null, "interband_onset_eV": null, "reflectance_percent": {"450 nm": 24, "550 nm": 28, "633 nm": 49, "650 nm": 50}, "permittivity_at_633_nm": {"ε1": 4.6, "ε2": 3.5}, "dip_in_reflectance": {"wavelength_nm": 490, "reflectance_percent": 20}, "interband_ε2": {"0.5 eV": 11, "0.75 eV": 11, "1 eV": 13, "1.25 eV": 14, "1.5 eV": 6.2, "2 eV": 3.7, "3 eV": 5.8, "5 eV": 8.0}, "colour_CIELAB": {"L*": 63, "a*": 18, "b*": 13, "C*": 22}, "sunlight_absorbed_by_an_opaque_piece_percent": 64, "daylight_through_a_10_nm_film_percent": 67, "width_of_hyperbolic_range_eV": 0.71, "absorption_of_a_small_sphere_in_water_um2_per_um3": {"400 to 700 nm": 20, "700 to 1350 nm": 2.6}, "mean_interband_ε2_from_800_to_2500_nm": 12}, "ground_state": {"method": "r²SCAN+rVV10", "program": "dft", "energy_above_hull_meV_per_atom": 49, "magnetic_order": "none"}, "notes_on_the_results": {"notes": ["In this method it is a semimetal, whose few free carriers depend on how the Fermi level is smeared. Their plasma energy comes out about 0.9 eV (1.4 at 45° from a, 0.7 along b and 0.3 at 10° from c), which is too rough to count as a value, and the plasmon gets none either.", "Up to 8 eV, the mean ε₂ of the transitions between bands has local peaks of 16 at 1.1 eV, 6.2 at 2.9 eV and 8.5 at 4.7 eV. It is already over 1 at 0.3 eV, the lowest energy that is looked at, so no onset is given.", "At 633 nm, by axis, ε is −4.0 + 0.65i at 57° from a, 7.9 + 1.1i at 23° from c and 10 + 8.8i along b. Depending on the polarisation, the reflectance runs from 23 to 88%, a contrast of 65 points.", "Between 0.5 and 5 eV, a small sphere of it in water absorbs with its most prominent peak at 1.98 eV, where its cross-section for each volume is 104 μm² per μm³ and ε is −3.6 + 0.70i for the polarisation that absorbs most. The sphere's plasmon needs ε₁ near −3.5 and a small ε₂.", "From 1.44 eV to 2.15 eV the crystal is hyperbolic: ε₁ is negative for one polarisation and positive for another, and in both larger in size than ε₂. The loss matters least at 1.80 eV, where ε is −8.2 + 0.60i at 56° from a and 7.2 + 0.88i at 22° from c. Its lower end is set by the negative ε₁, and just beyond it ε is −20 + 20i at 51° from a. Its upper end is set by the negative ε₁, and just beyond it ε is −1.2 + 1.2i at 59° from a."]}, "run_times": {"this_property": ["r²SCAN+rVV10 single point with independent-particle optics (7 atoms, 135 k-points, 113 bands, k·p interpolation between the k-points): 93 s on 4 vCPUs (Intel Xeon)."]}}